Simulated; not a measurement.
{"formula": "C11H19NO", "space_group": "P-1", "property": "orbital make-up of the electronic states", "method": {"name": "r²SCAN+rVV10, with Löwdin's projections of the states", "program": "our DFT code", "known_error": "In our tests on 61 crystals, our DFT code and VASP agreed within 0.05 eV on a centre and 1 point on a share nine times in ten, but another choice of orbitals often changes a share by 10 to 60% of itself, and typically moves a centre by 0.1 eV, or by 0.3 for an early metal's d and 0.7 for a metal's p."}, "notes": ["Our DFT code projects the states on free atoms' orbitals, made orthogonal by Löwdin's method, and our own script averages over energy, so counts and shares are approximate.", "A shell's centre is the mean energy of the middle 80% of its filled states, over all its element's atoms, and its marks are the means around their 10% and 90% points. Its count includes its share of the bonds, so a formally empty shell has one too.", "Energies are from the valence-band top, and states are counted down to −12 eV. A shell may have gaps between its marks, so its centre is a mean and needn't be a level. Weight in a distant band can pull a mark far out, and the centre too.", "The shares of the highest filled and the lowest empty state are means over any states that are degenerate with them. Those within 0.3 eV can differ, since a flatter band nearby can outweigh that state.", "The rest of the states lies in shells that aren't named, such as most elements' outer s, or in no orbital, as between the atoms.", "The remaining notes are on the crystal's structure and ground state.", "In a crystal of molecules, the gap in r²SCAN+rVV10 was typically 35 to 45% narrower than by G₀W₀ in our tests."], "caution": "Some of these results are doubtful; see the notes after them.", "structure": {"cell": {"a": 7.102, "b": 8.768, "c": 8.812, "alpha": 104.41, "beta": 91, "gamma": 99.17}, "sites": [["C", "2i", 0.0168, 0.0617, 0.3054], ["C", "2i", 0.0247, 0.7063, 0.4682], ["C", "2i", 0.0998, 0.2031, 0.4394], ["C", "2i", 0.191, 0.8187, 0.8518], ["C", "2i", 0.1878, 0.9397, 0.7535], ["C", "2i", 0.2215, 0.7502, 0.4901], ["C", "2i", 0.2241, 0.5792, 0.1277], ["C", "2i", 0.2723, 0.1063, 0.8537], ["C", "2i", 0.2923, 0.5315, 0.2718], ["C", "2i", 0.3086, 0.899, 0.6113], ["C", "2i", 0.4641, 0.4478, 0.2382], ["H", "2i", 0.0223, 0.954, 0.3467], ["H", "2i", 0.0411, 0.3969, 0.623], ["H", "2i", 0.1152, 0.0572, 0.2106], ["H", "2i", 0.1054, 0.8467, 0.9538], ["H", "2i", 0.1074, 0.6473, 0.1533], ["H", "2i", 0.1355, 0.6967, 0.7841], ["H", "2i", 0.1744, 0.4729, 0.0325], ["H", "2i", 0.1771, 0.4509, 0.307], ["H", "2i", 0.1903, 0.14, 0.9571], ["H", "2i", 0.2724, 0.1955, 0.7861], ["H", "2i", 0.337, 0.8213, 0.8945], ["H", "2i", 0.3242, 0.9976, 0.5538], ["H", "2i", 0.3416, 0.6526, 0.0872], ["H", "2i", 0.4198, 0.1096, 0.8943], ["H", "2i", 0.4256, 0.3399, 0.1429], ["H", "2i", 0.4529, 0.8879, 0.648], ["H", "2i", 0.4182, 0.4746, 0.7975], ["H", "2i", 0.487, 0.7074, 0.4361], ["H", "2i", 0.5127, 0.4138, 0.3412], ["O", "2i", 0.2772, 0.2322, 0.4655], ["N", "2i", 0.3448, 0.6714, 0.4041]], "relaxed_in": "r²SCAN+rVV10", "starting_structure": "a measured one from the Crystallography Open Database"}, "values": {"filled_shells": {"C 2p": {"electrons_per_atom": 2.9, "centre_eV": -5.01, "lower_mark_eV": -8.2, "upper_mark_eV": -2.4}, "H 1s": {"electrons_per_atom": 0.6, "centre_eV": -5.12, "lower_mark_eV": -8.7, "upper_mark_eV": -3.0}, "O 2p": {"electrons_per_atom": 4.7, "centre_eV": -3.04, "lower_mark_eV": -6.8, "upper_mark_eV": -0.5}, "N 2p": {"electrons_per_atom": 3.7, "centre_eV": -5.75, "lower_mark_eV": -10.6, "upper_mark_eV": -0.7}}, "shares_within_0.3_eV_of_the_valence_band_top_percent": {"C 2p": 51, "N 2p": 27, "O 2p": 17, "H 1s": 3, "the rest": 2}, "shares_within_0.3_eV_of_the_conduction_band_bottom_percent": {"C 2p": 59, "O 2p": 14, "N 2p": 13, "H 1s": 9, "the rest": 5}, "shares_of_the_highest_filled_state_percent": {"C 2p": 53, "N 2p": 29, "O 2p": 14, "H 1s": 3, "the rest": 2}, "shares_of_the_lowest_empty_state_percent": {"C 2p": 59, "O 2p": 14, "N 2p": 12, "H 1s": 9, "the rest": 6}}, "ground_state": {"method": "r²SCAN+rVV10", "program": "our DFT code", "energy_above_hull_meV_per_atom": 83, "magnetic_order": "none"}, "notes_on_the_results": {"notes": ["What a shell has below the lowest energy that is counted, as in the 2s bands of N, O and F, is left out, so its count can be short. That limit may run through a band here, so the marks and centres of N 2p may depend on it.", "The remaining notes are on the crystal's structure and ground state.", "Its volume ends 7% smaller than in the measured structure from which it began. The calculation leaves out thermal and zero-point expansion."]}, "run_times": {"this_property": ["Our DFT code, r²SCAN+rVV10 single point with density of states (64 atoms, 36 k-points, 392-point k-mesh for the density of states): 2.2 min on 16 vCPUs (Intel Xeon)."]}}